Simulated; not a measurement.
{"material": "amorphous SiO₂/largely crystalline HfO₂ with an oxide layer of 75% Ti and 25% Eu", "family": "dipole layers between amorphous silica and largely crystalline hafnia", "design": {"dopant": "Eu", "codopant": "Ti", "share": 75}, "added_cations_1e14_per_cm2": {"Eu": 1.81, "Ti": 5.44}, "method": "Learned potentials made this structure. NEP89 quenched the two films, and PET-MAD relaxed them, and then, with every mass set to 25 u, melted the middle of the stack at 5000 K, held it at 3200 K for 4.5 ps, cooled it to 1400 K in 9 ps and then to 100 K, and relaxed it. r²SCAN in VASP at 420 eV (PAW, Γ point, dipole correction) then relaxed it for up to 12 steps, towards 0.12 eV/Å. Atoms tagged 0 stayed where the potentials put them, and those tagged 2 moved as one body. A threshold shift is the vacuum step of a blank, which is the same stack with a layer of HfO₂, less this stack's. The learned potential is poor for open 4f shells, so it melted Y in place of Eu, and only the DFT relaxation tells the two apart. There Eu is trivalent, with its 4f electrons held in the core, so their levels are left out of the gap. Our DFT code has no PAW file of Eu, Gd or Yb with 4f in the core, so VASP calculated these cells. The undoped ones are our DFT code's.", "check_against_measurements": "This method missed its check: for six elements, differences between mean shifts were 0.32 V off, where 0.25 was allowed and predicting no change gives 0.44. That supports a large change's direction, and not its size. The other quantities are unchecked. No measured shift was compared for Eu. Measured with Ti alone, in other stacks: about +0.25 V for 1 nm of its oxide (Maeng et al., Applied Physics Letters 96, 082905, 2010).", "limits": "There is no silicon channel, gate metal or fixed charge, and the layer was put at the interface by hand. The potentials have no explicit long-range electrostatics. PET-MAD's energies favour large dipoles more than r²SCAN's do, so it probably exaggerates differences between layers. The slab's free faces can set its gap. The melt's height is fixed by an assumed volume for each oxide, which the added thickness mostly repeats.", "note": "This is one small glass. Its step scatters from glass to glass by 0.6 to 1.2 V, depending on the layer, so only the mean of many is a prediction. A state's shares are of its weight inside VASP's PAW spheres, and another division would give other shares.", "zero_of_the_shifts": "The blank only adds HfO₂ to HfO₂, which should shift nothing, yet its vacuum step lies 0.26 ± 0.05 V from that of the stack with no layer, for an unknown cause. So the zero of these shifts is unsure by about that much, and those from the blank were mostly more negative than the measured ones. This layer's mean shift is negative from the blank and positive from the stack with no layer, so the calculation doesn't show which way it moves a threshold.", "threshold_shift_of_all_cells_V": {"mean": -0.197, "standard_error": 0.057, "cells": 125, "mean_from_the_stack_with_no_layer": 0.061}, "r2SCAN": {"vacuum_step_hafnia_less_silica_eV": -1.324, "slab_gap_eV": 2.619, "highest_filled_state_shares": {"O": 0.92, "Si": 0.0, "Hf": 0.07, "Ti": 0.0, "Eu": 0.0}, "lowest_empty_state_shares": {"O": 0.09, "Si": 0.0, "Hf": 0.04, "Ti": 0.86, "Eu": 0.01}, "threshold_shift_V": -0.196, "largest_force_left_eV_per_angstrom": 0.065, "dopants": {"Eu": {"effective_coordination_number": 5.57, "oxygen_bond_angstrom": 2.319, "share_of_its_oxygens_on_Si": 0.17, "share_of_its_oxygens_on_Hf": 0.92}, "Ti": {"effective_coordination_number": 4.45, "oxygen_bond_angstrom": 1.873, "share_of_its_oxygens_on_Si": 0.4, "share_of_its_oxygens_on_Hf": 0.56}}, "Si_O_Si_bridges": 40, "oxygens_on_one_Si": 16, "O_O_bonds": 0}, "structure_from_the_learned_potentials": {"cell_angstrom": [10.5, 10.5, 29.0], "elements": "O Si O Si O O O Si O O Si Si O O Si Si O Si O Si O O O O O O Si O O Si Si O Si O O O O O O O O O Si O Si Si Si Si O O O O O O O O Si Si O O O O Si Si O O Si O O O O Si O O Hf O Hf O O O O O O O Hf Hf O Hf O O O O O O O O O O O Hf O Hf O O O Hf Hf O Hf O Hf O O O O Hf O O O O O Hf Hf Hf O Hf O Hf O O O O O Hf Hf O Hf Hf Hf O Hf O Hf O O Ti Eu O Eu O O O O O O O Ti Ti Ti Ti O O O Ti O O O", "tags": "10011010111001110001011000111001110010000001100101111000100010110011111012112111111111122212211122222221211122212221212122211111222121122221112211111111111111111111111", "positions_angstrom": [[3.416, 7.508, 17.113], [8.084, 5.656, 6.644], [2.458, 1.23, 7.84], [2.338, 0.818, 16.52], [4.15, 6.347, 10.024], [4.621, 7.228, 5.549], [2.478, 2.978, 9.919], [8.967, 0.831, 7.228], [3.578, 8.702, 11.315], [6.269, 8.242, 10.699], [2.319, 1.819, 11.05], [7.81, 8.662, 6.846], [7.625, 8.585, 8.479], [8.346, 6.707, 10.685], [3.281, 7.119, 11.159], [6.722, 9.332, 9.604], [8.011, 5.58, 8.272], [2.859, 3.557, 5.811], [8.404, 7.239, 6.317], [8.217, 4.003, 14.472], [5.014, 1.647, 7.287], [7.962, 8.325, 12.738], [9.088, 2.031, 11.055], [6.356, 9.006, 6.214], [0.539, 3.223, 8.009], [4.599, 8.04, 8.012], [5.879, 3.05, 11.042], [9.57, 4.491, 10.364], [6.365, 6.312, 12.526], [5.016, 5.669, 5.963], [3.93, 6.607, 8.439], [7.456, 0.037, 10.41], [1.219, 7.374, 9.256], [3.675, 6.675, 12.693], [9.648, 1.973, 6.28], [4.716, 5.544, 7.541], [1.378, 0.763, 10.316], [10.43, 6.488, 8.996], [6.643, 5.344, 5.879], [5.637, 10.237, 8.802], [2.336, 6.854, 8.196], [2.965, 3.714, 7.423], [6.07, 1.26, 8.434], [6.122, 1.86, 12.141], [7.246, 7.351, 11.666], [10.417, 3.417, 6.49], [4.815, 8.59, 6.483], [8.661, 0.497, 11.375], [9.85, 0.458, 8.523], [9.844, 9.966, 10.966], [8.294, 0.454, 12.935], [1.731, 2.474, 12.427], [1.722, 6.979, 10.759], [3.967, 4.629, 5.216], [7.546, 1.38, 7.787], [0.984, 8.976, 9.088], [4.812, 1.1, 12.674], [3.644, 0.997, 6.698], [3.87, 9.921, 6.268], [9.304, 4.615, 6.259], [4.726, 3.948, 11.758], [1.226, 3.705, 5.508], [9.053, 5.812, 9.54], [8.735, 3.569, 11.394], [8.76, 9.914, 6.441], [3.258, 1.998, 5.451], [0.274, 10.291, 9.676], [4.12, 1.925, 13.91], [5.745, 2.363, 9.592], [8.897, 3.842, 13.002], [6.58, 4.153, 14.457], [2.073, 2.758, 8.375], [8.652, 2.855, 15.588], [3.127, 8.919, 21.962], [9.877, 4.128, 16.873], [8.328, 6.822, 19.994], [1.375, 7.805, 22.248], [1.655, 5.49, 19.641], [3.617, 4.585, 17.605], [4.848, 0.144, 18.877], [4.802, 5.823, 15.391], [9.977, 4.089, 18.93], [5.752, 8.944, 17.202], [1.145, 4.396, 16.221], [3.029, 0.913, 19.637], [3.153, 4.301, 19.618], [5.477, 2.324, 17.379], [10.126, 10.392, 23.35], [8.374, 3.989, 23.776], [4.873, 3.989, 23.784], [2.391, 9.321, 13.9], [8.377, 1.183, 23.725], [1.377, 9.243, 23.774], [3.74, 0.072, 16.104], [4.56, 2.425, 20.064], [7.074, 0.284, 15.438], [10.125, 8.919, 21.961], [8.374, 9.241, 23.776], [4.875, 6.432, 23.727], [3.127, 5.139, 23.352], [10.122, 1.142, 21.766], [3.127, 10.388, 23.353], [1.372, 6.433, 23.719], [8.328, 2.275, 20.154], [1.371, 1.185, 23.723], [8.86, 0.514, 16.612], [10.213, 2.163, 19.529], [4.816, 5.08, 20.146], [6.625, 10.39, 23.353], [3.128, 3.669, 21.962], [8.374, 2.554, 22.25], [9.327, 9.617, 15.03], [6.621, 3.67, 21.963], [3.127, 1.142, 21.77], [4.876, 9.24, 23.78], [2.726, 5.607, 16.122], [6.62, 6.393, 21.771], [3.077, 4.438, 14.358], [6.623, 8.921, 21.96], [1.676, 2.64, 20.137], [10.125, 6.391, 21.766], [8.374, 7.805, 22.25], [6.624, 5.138, 23.354], [10.216, 6.091, 19.554], [6.157, 6.416, 17.609], [5.627, 0.438, 16.812], [6.894, 4.091, 18.728], [4.342, 8.598, 18.614], [1.378, 3.991, 23.776], [3.126, 6.392, 21.769], [4.879, 1.183, 23.729], [8.895, 5.278, 15.294], [8.376, 6.43, 23.72], [5.014, 5.159, 13.33], [6.484, 6.02, 19.638], [10.126, 3.667, 21.961], [4.875, 7.802, 22.252], [1.377, 2.553, 22.249], [10.126, 5.139, 23.349], [0.676, 0.348, 19.504], [6.48, 2.186, 19.26], [7.292, 7.836, 15.28], [4.874, 2.552, 22.253], [6.624, 1.144, 21.769], [4.384, 8.226, 14.878], [3.911, 8.791, 13.12], [5.773, 4.34, 16.773], [9.578, 9.346, 17.573], [9.489, 7.471, 15.885], [1.424, 7.242, 15.529], [10.007, 1.937, 17.528], [1.711, 1.708, 15.334], [3.712, 1.092, 11.47], [7.209, 3.946, 11.02], [1.484, 9.897, 16.715], [0.587, 7.936, 19.673], [0.691, 9.338, 18.589], [2.504, 2.726, 14.042], [7.814, 9.617, 14.04], [5.741, 7.456, 16.055], [5.238, 10.118, 13.153], [5.199, 7.686, 20.064], [9.852, 6.184, 17.551], [2.596, 8.66, 15.621], [2.546, 1.669, 17.853], [2.641, 9.46, 19.129], [7.422, 0.79, 17.992]]}, "structure_after_r2SCAN": {"cell_angstrom": [10.5, 10.5, 29.0], "elements": "O Si O Si O O O Si O O Si Si O O Si Si O Si O Si O O O O O O Si O O Si Si O Si O O O O O O O O O Si O Si Si Si Si O O O O O O O O Si Si O O O O Si Si O O Si O O O O Si O O Hf O Hf O O O O O O O Hf Hf O Hf O O O O O O O O O O O Hf O Hf O O O Hf Hf O Hf O Hf O O O O Hf O O O O O Hf Hf Hf O Hf O Hf O O O O O Hf Hf O Hf Hf Hf O Hf O Hf O O Ti Eu O Eu O O O O O O O Ti Ti Ti Ti O O O Ti O O O", "tags": "10011010111001110001011000111001110010000001100101111000100010110011111012112111111111122212211122222221211122212221212122211111222121122221112211111111111111111111111", "positions_angstrom": [[3.453, 7.413, 17.075], [8.084, 5.656, 6.644], [2.458, 1.23, 7.84], [2.33, 0.712, 16.498], [4.147, 6.313, 10.016], [4.621, 7.228, 5.549], [2.486, 2.965, 9.919], [8.967, 0.831, 7.228], [3.598, 8.662, 11.298], [6.27, 8.204, 10.682], [2.335, 1.793, 11.038], [7.81, 8.662, 6.846], [7.625, 8.585, 8.479], [8.359, 6.666, 10.697], [3.281, 7.08, 11.153], [6.713, 9.318, 9.605], [8.011, 5.58, 8.272], [2.859, 3.557, 5.811], [8.404, 7.239, 6.317], [8.223, 3.911, 14.434], [5.014, 1.647, 7.287], [7.971, 8.288, 12.723], [9.088, 1.996, 11.032], [6.356, 9.006, 6.214], [0.539, 3.223, 8.009], [4.599, 8.04, 8.012], [5.892, 3.037, 11.046], [9.583, 4.461, 10.338], [6.358, 6.286, 12.515], [5.016, 5.669, 5.963], [3.93, 6.607, 8.439], [7.447, 0.004, 10.433], [1.217, 7.376, 9.253], [3.678, 6.625, 12.678], [9.648, 1.973, 6.28], [4.716, 5.544, 7.541], [1.378, 0.754, 10.306], [10.43, 6.488, 8.996], [6.643, 5.344, 5.879], [5.637, 10.237, 8.802], [2.336, 6.854, 8.196], [2.965, 3.714, 7.423], [6.07, 1.26, 8.434], [6.13, 1.837, 12.136], [7.245, 7.317, 11.653], [10.417, 3.417, 6.49], [4.815, 8.59, 6.483], [8.661, 0.47, 11.382], [9.85, 0.458, 8.523], [9.85, 9.948, 10.966], [8.304, 0.44, 12.946], [1.745, 2.431, 12.42], [1.719, 6.975, 10.757], [3.967, 4.629, 5.216], [7.546, 1.38, 7.787], [0.984, 8.976, 9.088], [4.823, 1.066, 12.656], [3.644, 0.997, 6.698], [3.87, 9.921, 6.268], [9.304, 4.615, 6.259], [4.731, 3.926, 11.754], [1.226, 3.705, 5.508], [9.063, 5.793, 9.535], [8.755, 3.536, 11.372], [8.76, 9.914, 6.441], [3.258, 1.998, 5.451], [0.27, 10.287, 9.673], [4.117, 1.858, 13.908], [5.758, 2.351, 9.598], [8.942, 3.791, 12.98], [6.592, 4.08, 14.371], [2.073, 2.758, 8.375], [8.617, 2.768, 15.572], [3.065, 8.775, 21.91], [9.882, 4.03, 16.852], [8.285, 6.678, 19.952], [1.313, 7.66, 22.195], [1.614, 5.346, 19.56], [3.621, 4.48, 17.561], [4.828, 0.017, 18.874], [4.815, 5.755, 15.357], [9.924, 3.975, 18.906], [5.767, 8.847, 17.207], [1.144, 4.306, 16.189], [2.988, 0.79, 19.611], [3.121, 4.168, 19.567], [5.445, 2.185, 17.407], [10.063, 10.247, 23.298], [8.312, 3.845, 23.724], [4.811, 3.844, 23.732], [2.412, 9.262, 13.882], [8.315, 1.039, 23.673], [1.315, 9.099, 23.722], [3.742, -0.029, 16.095], [4.504, 2.299, 20.032], [7.059, 0.205, 15.44], [10.062, 8.775, 21.909], [8.312, 9.097, 23.724], [4.812, 6.288, 23.674], [3.064, 4.995, 23.3], [10.06, 0.998, 21.713], [3.065, 10.244, 23.301], [1.31, 6.289, 23.667], [8.293, 2.136, 20.122], [1.309, 1.04, 23.67], [8.842, 0.43, 16.611], [10.174, 2.059, 19.497], [4.765, 4.95, 20.109], [6.563, 10.245, 23.3], [3.065, 3.525, 21.909], [8.311, 2.409, 22.198], [9.331, 9.593, 15.021], [6.559, 3.526, 21.911], [3.065, 0.998, 21.718], [4.813, 9.096, 23.727], [2.746, 5.498, 16.097], [6.558, 6.249, 21.718], [3.103, 4.373, 14.351], [6.56, 8.776, 21.908], [1.628, 2.523, 20.094], [10.062, 6.247, 21.714], [8.312, 7.66, 22.198], [6.561, 4.994, 23.302], [10.185, 5.971, 19.52], [6.163, 6.305, 17.601], [5.623, 0.323, 16.821], [6.859, 3.956, 18.76], [4.338, 8.497, 18.595], [1.316, 3.847, 23.724], [3.064, 6.248, 21.716], [4.816, 1.039, 23.676], [8.896, 5.17, 15.278], [8.314, 6.286, 23.668], [5.018, 5.128, 13.317], [6.438, 5.879, 19.62], [10.064, 3.523, 21.909], [4.813, 7.658, 22.199], [1.314, 2.409, 22.197], [10.064, 4.995, 23.297], [0.673, 0.252, 19.479], [6.443, 2.047, 19.268], [7.305, 7.763, 15.258], [4.812, 2.408, 22.201], [6.561, 1.0, 21.716], [4.424, 8.168, 14.854], [3.941, 8.74, 13.106], [5.827, 4.199, 16.72], [9.573, 9.275, 17.568], [9.546, 7.376, 15.803], [1.476, 7.131, 15.492], [9.994, 1.845, 17.496], [1.702, 1.603, 15.314], [3.726, 1.06, 11.448], [7.226, 3.925, 11.031], [1.475, 9.788, 16.674], [0.574, 7.81, 19.68], [0.676, 9.222, 18.579], [2.494, 2.665, 14.05], [7.812, 9.579, 14.03], [5.761, 7.362, 16.053], [5.261, 10.08, 13.122], [5.145, 7.549, 20.034], [9.86, 6.071, 17.522], [2.633, 8.569, 15.608], [2.535, 1.558, 17.835], [2.627, 9.35, 19.071], [7.404, 0.686, 17.98]]}, "run_times": ["melt and quench of 2 cells with the learned potential PET-MAD, 64 runs (167 atoms): 2,162 to 5,588 s each on 4 vCPUs (AMD EPYC, Intel Xeon).", "r²SCAN relaxation in VASP, 128 runs (167 atoms): 905 to 18,581 s each on 16 vCPUs (AMD EPYC, Intel Xeon).", "HSE06 single point in VASP, 4 runs (167 atoms): 1,545 to 2,309 s each on 16 vCPUs (AMD EPYC)."]}